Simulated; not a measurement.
{"formula": "Ag2UO2(SeO3)2", "space_group": "P2_1/c", "property": "band gap", "method": {"name": "HSE06, without phonons or spin–orbit coupling, but for the values that name the coupling", "program": "dft", "known_error": ""}, "notes": ["The change that spin–orbit coupling makes to the gap is from HSE06 made self-consistent with it.", "HSE06's band edges weren't searched for again with the coupling, so its gap with that may really be narrower.", "Coordinates of k are in the reciprocal axes of the conventional cell."], "caution": "The crystal's structure or ground state is in some doubt; see the notes after the results.", "structure": {"cell": {"a": 5.833, "b": 6.584, "c": 21.608, "beta": 99.77}, "sites": [["Ag", "4e", 0.2396, 0.1151, 0.3389], ["Ag", "4e", 0.2594, 0.5947, 0.0438], ["U", "4e", 0.2285, 0.0757, 0.1448], ["Se", "4e", 0.2439, 0.1557, 0.9756], ["Se", "4e", 0.2945, 0.5487, 0.2237], ["O", "4e", 0.0378, 0.6401, 0.5639], ["O", "4e", 0.0393, 0.6753, 0.3382], ["O", "4e", 0.1932, 0.2554, 0.5462], ["O", "4e", 0.1527, 0.7345, 0.6952], ["O", "4e", 0.3273, 0.1213, 0.4474], ["O", "4e", 0.3484, 0.0655, 0.6568], ["O", "4e", 0.424, 0.1306, 0.25], ["O", "4e", 0.4979, 0.5293, 0.63]], "relaxed_in": "r²SCAN", "starting_structure": "a measured one from the Crystallography Open Database"}, "values": {"band_gap_eV": 3.27, "gap_type": "direct", "valence_top_at": "Γ", "conduction_bottom_at": "Γ", "least_direct_gap_eV": 3.27, "band_gap_with_spin_orbit_eV": 3.01, "least_direct_gap_with_spin_orbit_eV": 3.01}, "ground_state": {"method": "r²SCAN", "program": "dft", "energy_above_hull_meV_per_atom": 0, "band_gap_eV": 1.66, "band_gap_with_spin_orbit_eV": 1.42, "magnetic_order": "none"}, "notes_on_the_results": {"notes": ["The conduction bands are as low at a point near k = (0, 0.2, 0), to within 0.01 eV.", "A uranyl group also absorbs light from about 2.5 eV (Skrodzki et al., 2018, Sci. Rep. 8, 11629), by an excitation within the group, which a band gap leaves out.", "The remaining notes are on the crystal's structure and ground state.", "The ground state's band edges weren't searched for again with spin–orbit coupling, so its gap with that may be too wide."]}, "run_times": {"this_property": ["HSE06 single point with band energies, 2 runs (52 atoms): 4.0 min (9 k-points, bands at 2 k-points) and 14 min (12 k-points, bands at 8 k-points) on 32 vCPUs (Intel Xeon).", "HSE06+SOC single point with band energies (52 atoms, 9 k-points, bands at 2 k-points): 2.4 h on 8 vCPUs (Intel Xeon).", "Together these used 28 vCPU-hours."]}}